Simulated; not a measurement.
{"reaction": "Rh(EtCp)(chd) → Rh(EtCp) + chd", "what": "Loss of chd from (1,3-cyclohexadiene)(ethylcyclopentadienyl)rhodium as a neutral molecule, in the gas", "ligands": {"EtCp": "ethylcyclopentadienyl", "chd": "1,3-cyclohexadiene"}, "about": "Each species is calculated as one uncharged molecule in vacuum, in its lowest form found, whatever its form in a real solid, liquid or vapour. Molecules are chosen to fill series, and some have never been made.", "series": ["Loss of chd from Rh(chd)Z as a neutral molecule, in the gas"], "method": {"program": "The DFT code, in Gaussian basis sets, with all electrons and scalar relativity (X2C).", "structures": "Shapes, conformers and spins were searched with the learned potential OrbMol-v2. The lowest few of each spin were then relaxed in PBE0-D3(BJ), which also gave the harmonic vibrations. That used x2c-TZVPPall on C and H, and the energies' basis on other atoms.", "energies": "Single points on those structures, each with a search for lower electronic states, in x2c-TZVPPall (quadruple zeta from K on) with added diffuse functions, and with no counterpoise correction. Open shells are unrestricted, and so is a singlet where that lowers it. Each species has the spin that is lowest in ωB97M-V, which is the main method. ωB97M(2) is a double hybrid. Its second-order term can fail badly for a partly filled d shell, above all in the first row.", "CCSD(T)": "On restricted Hartree–Fock orbitals, in x2c-TZVPPall, plus MP2's change on going to x2c-QZVPPall with added diffuse functions. Hf to Hg instead have cc-pwCVTZ-PP and cc-pwCVQZ-PP, with core potentials. The valence is correlated, with any shells just under it, and the rest is frozen. It isn't extrapolated to a complete basis.", "thermal_terms": "An ideal gas at 1 bar, of rigid rotors with PBE0-D3(BJ)'s unscaled harmonic vibrations. The entropy of modes under about 100 cm⁻¹ is damped by Grimme's formula. Only one conformer counts, so entropies and free energies of floppy molecules are rough. All the methods share these terms, and the spin–orbit shift.", "charges_and_bond_orders": "Intrinsic charges and spin populations come from the DFT code's own form of intrinsic atomic orbitals, and bond orders are Wiberg–Mayer indices in similar orbitals.", "spin_orbit_coupling": "Its shift is that of self-consistent two-component PBE0, in a triple-zeta basis with spin–orbit core potentials on heavy atoms. A light degenerate radical has its first-order lowering instead, and a free F, Cl or Br atom has its hydride's shift plus that lowering (an atom's from the DFT code's built-in PBE atom)."}, "check_against_measurements": "This reaction counts as unchecked, as the check had too few cases like it. On 25 measured binding enthalpies of neutral ligands (mostly CO on transition metals, and amines and ethers on group 13), ωB97M-V is off by a mean of 13 kJ/mol (12%), and misses the marks that were set beforehand.", "check_of_the_search": "Of 139 random reactions that were searched again, with 2.5 times the effort and other random starts, 0 of 263 species and 2 of 32 saddles came out over 4 kJ/mol lower. The largest fall in a barrier was 41 kJ/mol (13%). The reaction enthalpies moved by a mean of 0.1 kJ/mol (0.04%). That leaves out 1 whose repeat hadn't ended.", "doubts": ["Some of these results are doubtful; see the notes after them."], "products_less_reactants": {"enthalpy_at_298_K_kJ_per_mol": {"ωB97M-V": 312.5, "PBE0-D3(BJ)": 332.1, "r²SCAN-D4": 353.5, "ωB97M(2)": 377.9, "CCSD(T)": 364.2}, "agreement": "The 5 values agree on its sign. They span 65 kJ/mol, or 21% of ωB97M-V's.", "its_parts_kJ_per_mol": {"ωB97M-V electronic energy": 322.2, "spin–orbit shift": -0.9, "PBE0-D3(BJ) zero-point energy": -11.6, "heating to 298 K": 2.9}, "PBE0-D3(BJ)_entropy_at_298_K_J_per_mol_K": 220, "ωB97M-V_Gibbs_energy_at_1_bar_kJ_per_mol": {"298 K": 247, "500 K": 201, "700 K": 156}, "D3(BJ)_dispersion's_part_of_PBE0's_value_kJ_per_mol": 24.7}, "the_broken_bond_in_PBE0-D3(BJ)": {"ligand": "chd", "binds": "by 4 of its 4 possible donor atoms", "distances_Å": {"Rh–C": [2.088, 2.09, 2.12, 2.126]}, "sum_of_those_bonds'_orders": 1.83, "ligand's_intrinsic_charge_e": -0.32, "ligand's_Bader_charge_e": -0.23, "electronic_energy_to_part_the_unrelaxed_fragments_kJ_per_mol": 522, "their_relaxation_afterwards_kJ_per_mol": {"the rest": -3, "the ligand": -176}}, "ceilings_on_the_rate": {"method": "A rough ceiling, as no path was searched: the equilibrium constant, times the rate at which the two products would rejoin if every collision of hard spheres 5 Å across did so, and at most kT/h. A barrier to rejoining, a change of spin or the need to line up makes the real rate lower, perhaps by powers of ten. It's the forward rate alone, in the high-pressure limit, so a small molecule at a reactor's pressure can be far slower, and a surface far faster. The rates aren't checked against measurements, and an error of 10 kJ/mol changes one 8-fold at 300 °C. The methods share their entropies, whose error can be tenfold too, and isn't in the spread.", "200 °C": {"log10_of_the_rate_per_s": {"ωB97M-V": -13.2, "PBE0-D3(BJ)": -15.3, "r²SCAN-D4": -17.7, "ωB97M(2)": -20.4, "CCSD(T)": -18.9}, "spread_across_methods_in_powers_of_ten": 7.2, "in_ωB97M-V": {"set_by": "the products' parting", "ΔH_kJ_per_mol": 311, "log10_of_the_prefactor_of_exp(−ΔH/RT)_per_s": 21.2}}, "300 °C": {"log10_of_the_rate_per_s": {"ωB97M-V": -7.1, "PBE0-D3(BJ)": -8.9, "r²SCAN-D4": -10.9, "ωB97M(2)": -13.1, "CCSD(T)": -11.8}, "spread_across_methods_in_powers_of_ten": 6.0, "in_ωB97M-V": {"set_by": "the products' parting", "ΔH_kJ_per_mol": 310, "log10_of_the_prefactor_of_exp(−ΔH/RT)_per_s": 21.1}}, "400 °C": {"log10_of_the_rate_per_s": {"ωB97M-V": -2.9, "PBE0-D3(BJ)": -4.4, "r²SCAN-D4": -6.1, "ωB97M(2)": -8.0, "CCSD(T)": -6.9}, "spread_across_methods_in_powers_of_ten": 5.1, "in_ωB97M-V": {"set_by": "the products' parting", "ΔH_kJ_per_mol": 309, "log10_of_the_prefactor_of_exp(−ΔH/RT)_per_s": 21.0}}}, "species": [{"species": "Rh(EtCp)(chd)", "name": "(1,3-cyclohexadiene)(ethylcyclopentadienyl)rhodium", "formula": "C13H17Rh", "spin": "singlet", "spins_tried": ["singlet", "triplet"], "starts_relaxed": {"by the learned potential": 58, "by DFT, until clearly higher": 5}, "in_PBE0-D3(BJ)": {"bonds_to_the_centre": [{"ligand": "EtCp", "count": 1, "binds": "by 5 of its 5 possible donor atoms", "distances_Å": {"Rh–C": [2.192, 2.196, 2.208, 2.253, 2.269]}, "sum_of_those_bonds'_orders": 1.15, "ligand's_intrinsic_charge_e": -0.36}, {"ligand": "chd", "count": 1, "binds": "by 4 of its 4 possible donor atoms", "distances_Å": {"Rh–C": [2.088, 2.09, 2.12, 2.126]}, "sum_of_those_bonds'_orders": 1.83, "ligand's_intrinsic_charge_e": -0.32}], "angles_degrees": {"EtCp–Rh–chd": [176]}, "centre's_charge_e": {"intrinsic": 0.69, "Bader": 0.47}, "dipole_moment_D": 0.51, "highest_filled_level_eV": -5.54, "orbital_gap_eV": 5.3, "zero_point_energy_kJ_per_mol": 698.4, "entropy_at_298_K_J_per_mol_K": 473, "strongest_harmonic_infrared_bands_[cm⁻¹,km/mol]": [[820, 41], [3025, 158], [3091, 31], [3128, 56], [3146, 40]], "atoms_Å": "Rh 0.000 0.000 0.000; C 0.907 -1.200 1.594; C 0.631 0.106 2.113; C -0.264 0.406 3.272; C -0.862 1.802 3.255; C 1.454 1.030 1.405; C 2.188 0.319 0.429; C 1.846 -1.060 0.542; H 0.475 -2.122 1.949; H 0.307 0.267 4.197; H -1.062 -0.340 3.295; H -0.087 2.569 3.308; H -1.430 1.969 2.338; H -1.529 1.950 4.105; H 1.486 2.095 1.566; H 2.888 0.741 -0.276; H 2.243 -1.861 -0.062; C -2.665 -1.242 -0.645; C -1.744 -1.689 -1.780; C -0.572 -0.746 -1.906; C -0.755 0.665 -1.832; C -1.611 1.080 -0.773; C -2.120 0.003 0.011; H -3.681 -1.052 -1.013; H -2.754 -2.028 0.108; H -1.368 -2.697 -1.594; H -2.286 -1.735 -2.733; H 0.231 -1.091 -2.552; H -0.200 1.377 -2.429; H -1.745 2.125 -0.525; H -2.600 0.277 0.947"}}, {"species": "Rh(EtCp)", "name": "(ethylcyclopentadienyl)rhodium", "formula": "C7H9Rh", "spin": "triplet", "⟨S²⟩_in_ωB97M-V": 2.005, "spins_tried": ["singlet", "triplet", "quintet"], "electronic_energies_of_other_low_spins_over_this_one_kJ_per_mol": {"broken-symmetry singlet (a mixture of spins, with ⟨S²⟩ = 1.00 in ωB97M-V)": {"ωB97M-V": 23.8, "PBE0-D3(BJ)": 25.0, "r²SCAN-D4": 22.4, "ωB97M(2)": 22.0}}, "starts_relaxed": {"by the learned potential": 74, "by DFT, until clearly higher": 5}, "in_PBE0-D3(BJ)": {"bonds_to_the_centre": [{"ligand": "EtCp", "count": 1, "binds": "by 5 of its 5 possible donor atoms", "distances_Å": {"Rh–C": [2.223, 2.224, 2.231, 2.233, 2.233]}, "sum_of_those_bonds'_orders": 1.58, "ligand's_intrinsic_charge_e": -0.47}], "centre's_charge_e": {"intrinsic": 0.47, "Bader": 0.29}, "centre's_intrinsic_spin_population": 1.41, "dipole_moment_D": 1.28, "highest_filled_level_eV": -4.75, "orbital_gap_eV": 2.85, "zero_point_energy_kJ_per_mol": 364.6, "entropy_at_298_K_J_per_mol_K": 391, "strongest_harmonic_infrared_bands_[cm⁻¹,km/mol]": [[782, 73], [1035, 19], [3022, 32], [3044, 25], [3120, 72]], "atoms_Å": "Rh 0.000 0.000 0.000; C -0.718 1.022 -1.840; C -1.789 0.990 -0.893; C -3.145 0.395 -1.092; C -3.137 -0.975 -1.750; C -1.363 1.739 0.245; C -0.049 2.232 0.002; C 0.349 1.789 -1.290; H -0.730 0.576 -2.823; H -3.745 1.082 -1.701; H -3.646 0.335 -0.122; H -2.576 -1.689 -1.143; H -2.668 -0.942 -2.735; H -4.152 -1.356 -1.879; H -1.961 1.930 1.124; H 0.530 2.854 0.667; H 1.285 2.014 -1.778"}}, {"species": "chd", "name": "1,3-cyclohexadiene", "formula": "C6H8", "smiles": "C1=CCCC=C1", "spin": "singlet"}], "notes_on_the_results": {"doubts": ["ωB97M-V's reaction energy is 52 kJ/mol below CCSD(T)'s 374 (both electronic), so the main value is unsure."]}, "run_times": ["search over shapes, conformers and spins, with the learned potential OrbMol-v2, 3 runs (14 to 31 atoms): 26 to 490 s each on 4 vCPUs (AMD EPYC).", "PBE0-D3(BJ) relaxations and vibrations, in the DFT code (31 atoms): 662 s on 16 vCPUs (AMD EPYC).", "single points in four functionals, with PBE0's charges and bond orders, in the DFT code (31 atoms): 234 s on 16 vCPUs (AMD EPYC).", "PBE0-D3(BJ) relaxations and vibrations, in the DFT code (17 atoms): 853 s on 8 vCPUs (AMD EPYC).", "single points in four functionals, with PBE0's charges and bond orders, in the DFT code, 2 runs (17 atoms): 279 to 482 s each on 8 vCPUs (AMD EPYC).", "PBE0-D3(BJ) relaxations and vibrations, in the DFT code (14 atoms): 26 s on 4 vCPUs (AMD EPYC).", "single points in four functionals, with PBE0's charges and bond orders, in the DFT code (14 atoms): 58 s on 4 vCPUs (AMD EPYC).", "PBE0 single points without and with spin–orbit coupling, in the DFT code (31 atoms): 25 s on 16 vCPUs (AMD EPYC).", "CCSD(T) in a triple-zeta basis, and MP2 in a quadruple-zeta one, in the DFT code (31 atoms): 112 s on one H100.", "PBE0 single points without and with spin–orbit coupling, in the DFT code (17 atoms): 98 s on 8 vCPUs (AMD EPYC).", "CCSD(T) in a triple-zeta basis, and MP2 in a quadruple-zeta one, in the DFT code, in which at least one calculation stopped for want of memory (17 atoms): 762 s on 16 vCPUs (AMD EPYC).", "CCSD(T) in a triple-zeta basis, and MP2 in a quadruple-zeta one, in the DFT code (17 atoms): 1,415 s on 32 vCPUs (AMD EPYC).", "PBE0 single points without and with spin–orbit coupling, in the DFT code (14 atoms): 6 s on 4 vCPUs (AMD EPYC).", "CCSD(T) in a triple-zeta basis, and MP2 in a quadruple-zeta one, in the DFT code (14 atoms): 39 s on 16 vCPUs (AMD EPYC).", "PBE0-D3(BJ) single points of the two unrelaxed fragments, in the DFT code (17 atoms): 28 s on 8 vCPUs (AMD EPYC)."]}